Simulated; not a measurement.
{"material": "amorphous SiO₂/largely crystalline HfO₂ with an oxide layer of 50% Al and 50% Hg", "family": "dipole layers between amorphous silica and largely crystalline hafnia", "design": {"dopant": "Hg", "codopant": "Al", "share": 50}, "added_cations_1e14_per_cm2": {"Al": 3.63, "Hg": 3.63}, "method": "Learned potentials made this structure. NEP89 quenched the two films, and PET-MAD relaxed them, and then, with every mass set to 25 u, melted the middle of the stack at 5000 K, held it at 3200 K for 4.5 ps, cooled it to 1400 K in 9 ps and then to 100 K, and relaxed it. r²SCAN at 500 eV (PAW, Γ point, dipole correction) then relaxed it for up to 12 steps, towards 0.12 eV/Å. Atoms tagged 0 stayed where the potentials put them, and those tagged 2 moved as one body. The undoped stacks' and crystalline oxides' values were calculated beforehand in the DFT code, with the same PAW files. A threshold shift is the vacuum step of a blank, which is the same stack with a layer of HfO₂, less this stack's.", "check_against_measurements": "This method missed its check: for six elements, differences between mean shifts were 0.32 V off, where 0.25 was allowed and predicting no change gives 0.44. That supports a large change's direction, and not its size. The other quantities are unchecked. Measured with Al alone, in other stacks: +40 mV for each 10¹⁴/cm² (Suarez-Segovia et al., IEEE Electron Device Letters), and +0.12 V for 0.56 nm of its oxide (Zheng et al., IEEE Transactions on Electron Devices, 2022). No measured shift was compared for Hg.", "limits": "There is no silicon channel, gate metal or fixed charge, and the layer was put at the interface by hand. The potentials have no explicit long-range electrostatics. PET-MAD's energies favour large dipoles more than r²SCAN's do, so it probably exaggerates differences between layers. The slab's free faces can set its gap. The melt's height is fixed by an assumed volume for each oxide, which the added thickness mostly repeats.", "note": "This is one small glass. Its step scatters from glass to glass by 0.6 to 1.2 V, depending on the layer, so only the mean of many is a prediction. A state's shares are as the DFT code divides it among the atoms, and another division would give other shares.", "zero_of_the_shifts": "The blank only adds HfO₂ to HfO₂, which should shift nothing, yet its vacuum step lies 0.26 ± 0.05 V from that of the stack with no layer, for an unknown cause. So the zero of these shifts is unsure by about that much, and those from the blank were mostly more negative than the measured ones.", "threshold_shift_of_all_cells_V": {"mean": -0.323, "standard_error": 0.075, "cells": 103, "mean_from_the_stack_with_no_layer": -0.052}, "r2SCAN": {"vacuum_step_hafnia_less_silica_eV": -1.46, "slab_gap_eV": 2.096, "highest_filled_state_shares": {"O": 0.83, "Si": 0.01, "Hf": 0.03, "Hg": 0.13, "Al": 0.0}, "lowest_empty_state_shares": {"O": 0.49, "Si": 0.01, "Hf": 0.03, "Hg": 0.45, "Al": 0.03}, "threshold_shift_V": -0.464, "largest_force_left_eV_per_angstrom": 1.169, "dopants": {"Al": {"effective_coordination_number": 4.26, "oxygen_bond_angstrom": 1.808, "share_of_its_oxygens_on_Si": 0.27, "share_of_its_oxygens_on_Hf": 0.67}, "Hg": {"effective_coordination_number": 2.75, "oxygen_bond_angstrom": 2.128, "share_of_its_oxygens_on_Si": 0.33, "share_of_its_oxygens_on_Hf": 0.75}}, "Si_O_Si_bridges": 44, "oxygens_on_one_Si": 8, "O_O_bonds": 0}, "structure_from_the_learned_potentials": {"cell_angstrom": [10.5, 10.5, 29.0], "elements": "O O O O O Si O Si O O O O Si O Si O Si O Si O O O O Si O Si Si Si O Si O O O Si O Si Si O Si Si O O Si O O Si O Si O O O O O O O Si Si O O O O Si O O O O O O Si O O Si O O O O Hf O Hf Hf Hf Hf O O O O O O O Hf O O O O O O Hf O Hf Hf O O O O O O Hf O O O O Hf O Hf O O O Hf O Hf O O O O Hf O O O O O Hf Hf Hf O O Hf Hf O O Hf O Hf Hf Hf Hg Al Al O Hg O Hg O O O Hg O O O O O Al Al", "tags": "111010001010100110011111111010010001111111010010001100111010000001000010112111222221212221211121221211112122112121212222221122122212111112112112111111111111111111", "positions_angstrom": [[3.988, 1.926, 10.39], [2.378, 7.836, 10.223], [5.26, 6.153, 11.529], [7.817, 4.798, 8.237], [2.041, 2.354, 12.245], [1.522, 1.25, 6.487], [5.402, 3.393, 7.98], [4.64, 0.647, 6.618], [6.815, 10.191, 12.985], [2.52, 8.545, 5.667], [3.833, 4.721, 10.011], [1.077, 5.396, 6.967], [4.39, 0.508, 9.701], [9.558, 6.74, 8.199], [8.636, 4.002, 7.081], [9.407, 0.955, 9.391], [2.218, 5.787, 14.074], [3.071, 0.876, 6.373], [10.462, 2.067, 8.84], [3.09, 5.527, 15.424], [2.122, 9.44, 12.345], [7.418, 6.661, 9.889], [4.656, 8.891, 13.177], [9.132, 4.822, 11.907], [10.304, 0.995, 11.823], [1.315, 8.495, 11.32], [5.24, 10.2, 12.471], [1.106, 8.886, 6.384], [5.97, 2.065, 15.752], [4.436, 5.568, 5.985], [0.708, 10.421, 5.924], [0.665, 2.818, 10.075], [4.964, 9.688, 5.984], [10.241, 6.297, 6.779], [1.336, 2.779, 5.881], [7.896, 9.056, 12.536], [4.048, 5.11, 11.602], [8.488, 9.655, 11.157], [3.673, 2.235, 11.966], [9.755, 10.482, 10.65], [2.954, 5.813, 12.599], [9.557, 5.23, 10.372], [2.011, 4.146, 6.513], [0.421, 9.457, 10.323], [1.316, 8.785, 8.011], [4.153, 4.334, 8.465], [4.198, 6.172, 17.958], [5.995, 3.208, 6.456], [0.04, 7.7, 6.001], [4.352, 5.691, 7.606], [0.3, 7.481, 12.011], [9.015, 8.736, 13.698], [7.597, 3.036, 6.35], [9.241, 5.176, 6.112], [3.003, 10.24, 9.47], [0.529, 2.441, 11.638], [6.834, 6.341, 11.379], [9.753, 3.099, 7.822], [7.219, 7.612, 12.282], [5.626, 4.54, 5.591], [3.855, 8.33, 7.906], [4.02, 8.399, 6.276], [4.667, 7.1, 5.54], [5.421, 1.825, 5.852], [1.115, 1.322, 8.032], [5.286, 10.206, 10.807], [2.792, 3.655, 7.867], [5.012, 0.698, 8.202], [2.661, 8.774, 8.928], [3.067, 4.83, 5.472], [4.322, 3.672, 12.319], [8.626, 5.834, 9.167], [3.879, 9.142, 18.477], [8.063, 1.209, 17.639], [2.435, 2.107, 23.527], [7.724, 9.198, 18.219], [4.231, 7.434, 19.501], [2.469, 1.123, 19.855], [7.685, 8.505, 23.1], [2.434, 5.918, 22.005], [0.685, 8.506, 23.103], [0.685, 3.254, 23.102], [7.685, 7.032, 21.712], [9.446, 0.945, 19.922], [0.684, 9.756, 21.518], [2.109, 9.052, 16.283], [0.686, 1.783, 21.713], [5.936, 7.36, 23.526], [0.685, 4.506, 21.52], [5.934, 4.982, 18.2], [9.433, 9.799, 23.474], [2.274, 3.653, 19.089], [0.622, 1.207, 17.888], [0.811, 4.143, 16.68], [9.434, 2.107, 23.526], [9.449, 3.404, 19.399], [4.186, 8.504, 23.103], [7.684, 1.782, 21.712], [5.837, 9.999, 18.37], [5.934, 5.918, 22.004], [1.111, 4.607, 14.036], [5.813, 9.44, 16.389], [6.211, 0.878, 19.871], [5.889, 6.068, 19.936], [2.434, 7.358, 23.529], [1.188, 6.707, 17.575], [5.934, 0.669, 22.002], [9.435, 7.358, 23.528], [5.826, 3.419, 19.611], [2.416, 6.636, 19.99], [4.183, 4.504, 21.521], [0.578, 7.376, 19.442], [7.684, 9.755, 21.516], [2.508, 5.017, 17.297], [4.183, 9.754, 21.519], [5.945, 8.503, 19.757], [2.432, 9.8, 23.477], [2.434, 0.669, 22.003], [0.685, 7.033, 21.713], [9.435, 0.67, 22.001], [5.934, 2.109, 23.527], [5.934, 4.55, 23.478], [2.941, 1.186, 16.102], [7.323, 3.632, 17.652], [7.684, 3.254, 23.103], [4.185, 1.782, 21.713], [9.457, 6.197, 19.885], [4.184, 7.031, 21.716], [7.682, 4.505, 21.519], [2.432, 4.549, 23.479], [7.718, 2.386, 19.346], [9.435, 5.919, 22.004], [7.732, 7.477, 19.41], [9.935, 9.101, 16.523], [8.852, 3.07, 15.395], [2.46, 10.489, 17.767], [3.994, 2.574, 19.478], [9.434, 4.548, 23.476], [1.056, 9.258, 18.684], [9.6, 10.087, 18.331], [5.935, 9.8, 23.476], [0.599, 2.442, 19.512], [10.056, 4.687, 15.245], [4.185, 3.254, 23.104], [0.212, 1.578, 15.59], [10.136, 7.255, 13.635], [4.423, 2.061, 16.474], [4.408, 1.151, 18.074], [1.19, 0.013, 13.838], [1.418, 7.236, 14.396], [3.68, 9.019, 14.935], [4.393, 1.074, 12.846], [7.496, 4.902, 11.824], [9.372, 5.689, 13.253], [7.741, 8.966, 15.737], [9.461, 8.592, 19.699], [7.265, 6.414, 17.809], [4.218, 3.634, 17.415], [9.913, 3.442, 12.254], [9.855, 6.688, 15.476], [7.529, 2.424, 16.381], [0.709, 7.818, 16.188]]}, "structure_after_r2SCAN": {"cell_angstrom": [10.5, 10.5, 29.0], "elements": "O O O O O Si O Si O O O O Si O Si O Si O Si O O O O Si O Si Si Si O Si O O O Si O Si Si O Si Si O O Si O O Si O Si O O O O O O O Si Si O O O O Si O O O O O O Si O O Si O O O O Hf O Hf Hf Hf Hf O O O O O O O Hf O O O O O O Hf O Hf Hf O O O O O O Hf O O O O Hf O Hf O O O Hf O Hf O O O O Hf O O O O O Hf Hf Hf O O Hf Hf O O Hf O Hf Hf Hf Hg Al Al O Hg O Hg O O O Hg O O O O O Al Al", "tags": "111010001010100110011111111010010001111111010010001100111010000001000010112111222221212221211121221211112122112121212222221122122212111112112112111111111111111111", "positions_angstrom": [[3.882, 1.944, 10.371], [2.381, 7.898, 10.268], [5.32, 6.046, 11.603], [7.817, 4.798, 8.237], [2.033, 2.321, 12.328], [1.522, 1.25, 6.487], [5.402, 3.393, 7.98], [4.64, 0.647, 6.618], [6.87, 10.204, 12.899], [2.52, 8.545, 5.667], [3.859, 4.702, 10.016], [1.077, 5.396, 6.967], [4.368, 0.568, 9.653], [9.558, 6.74, 8.199], [8.636, 4.002, 7.081], [9.367, 1.007, 9.411], [2.414, 5.865, 14.083], [3.071, 0.876, 6.373], [10.462, 2.067, 8.84], [3.411, 5.596, 15.322], [2.08, 9.73, 12.297], [7.396, 6.616, 9.91], [4.723, 8.802, 12.601], [9.241, 4.905, 12.0], [10.22, 1.02, 11.885], [1.343, 8.653, 11.305], [5.354, 10.242, 12.248], [1.106, 8.886, 6.384], [6.57, 2.44, 15.38], [4.436, 5.568, 5.985], [0.708, 10.421, 5.924], [0.684, 2.767, 10.098], [4.964, 9.688, 5.984], [10.241, 6.297, 6.779], [1.336, 2.779, 5.881], [7.912, 9.034, 12.442], [4.087, 5.039, 11.595], [8.531, 9.585, 11.079], [3.651, 2.191, 11.96], [9.742, 10.532, 10.647], [2.947, 5.73, 12.54], [9.571, 5.306, 10.423], [2.011, 4.146, 6.513], [0.459, 9.581, 10.286], [1.316, 8.785, 8.011], [4.153, 4.334, 8.465], [4.878, 6.532, 17.517], [5.995, 3.208, 6.456], [0.04, 7.7, 6.001], [4.352, 5.691, 7.606], [0.356, 7.668, 12.068], [9.014, 8.748, 13.66], [7.597, 3.036, 6.35], [9.241, 5.176, 6.112], [3.018, 10.23, 9.494], [0.533, 2.427, 11.665], [6.879, 6.285, 11.414], [9.753, 3.099, 7.822], [7.249, 7.588, 12.29], [5.626, 4.54, 5.591], [3.855, 8.33, 7.906], [4.02, 8.399, 6.276], [4.667, 7.1, 5.54], [5.421, 1.825, 5.852], [1.115, 1.322, 8.032], [5.474, 10.381, 10.628], [2.792, 3.655, 7.867], [5.012, 0.698, 8.202], [2.661, 8.774, 8.928], [3.067, 4.83, 5.472], [4.339, 3.607, 12.335], [8.626, 5.834, 9.167], [4.457, 9.464, 18.249], [8.543, 1.461, 17.318], [3.096, 2.288, 23.066], [8.342, 9.416, 17.553], [4.906, 7.724, 19.109], [3.126, 1.332, 19.405], [8.345, 8.686, 22.639], [3.094, 6.099, 21.543], [1.345, 8.687, 22.641], [1.346, 3.435, 22.641], [8.346, 7.213, 21.251], [10.069, 1.171, 19.457], [1.344, 9.937, 21.056], [2.774, 9.253, 16.025], [1.346, 1.964, 21.251], [6.596, 7.541, 23.065], [1.346, 4.687, 21.058], [6.567, 5.244, 17.715], [10.093, 9.98, 23.012], [3.023, 3.852, 18.82], [1.232, 1.524, 17.47], [1.224, 4.481, 16.924], [10.094, 2.288, 23.064], [10.074, 3.653, 19.117], [4.846, 8.686, 22.642], [8.344, 1.963, 21.25], [6.438, 10.285, 17.93], [6.594, 6.099, 21.543], [1.18, 4.808, 14.298], [6.057, 9.673, 16.043], [6.677, 1.202, 19.45], [6.577, 6.318, 19.456], [3.095, 7.539, 23.067], [1.728, 7.069, 17.311], [6.594, 0.85, 21.54], [10.095, 7.539, 23.066], [6.557, 3.705, 19.106], [3.071, 6.733, 19.437], [4.843, 4.685, 21.06], [1.194, 7.795, 19.156], [8.344, 9.936, 21.055], [3.072, 5.403, 17.345], [4.843, 9.936, 21.058], [6.645, 8.767, 19.265], [3.092, 9.981, 23.015], [3.094, 0.85, 21.541], [1.345, 7.214, 21.252], [10.095, 0.851, 21.54], [6.595, 2.29, 23.066], [6.594, 4.731, 23.017], [3.382, 1.717, 15.713], [8.156, 4.025, 17.137], [8.345, 3.435, 22.641], [4.845, 1.963, 21.252], [10.122, 6.521, 19.425], [4.845, 7.212, 21.255], [8.343, 4.686, 21.058], [3.092, 4.73, 23.018], [8.379, 2.692, 19.004], [10.095, 6.1, 21.542], [8.38, 7.718, 18.892], [10.748, 9.701, 15.84], [9.674, 3.088, 15.173], [3.059, 10.763, 17.412], [4.759, 2.734, 19.091], [10.094, 4.729, 23.014], [1.601, 9.604, 18.247], [10.161, 10.455, 17.818], [6.595, 9.981, 23.014], [1.27, 2.735, 19.096], [10.266, 5.0, 15.698], [4.845, 3.435, 22.642], [1.4, 2.462, 15.267], [10.254, 7.312, 13.662], [4.992, 2.464, 16.059], [5.0, 1.404, 17.537], [1.001, -0.376, 13.944], [1.732, 7.368, 14.302], [4.089, 8.981, 14.522], [4.459, 1.029, 12.769], [7.601, 4.911, 11.942], [9.486, 5.77, 13.362], [7.799, 8.88, 15.313], [10.013, 8.923, 19.151], [7.901, 6.684, 17.263], [4.87, 3.962, 17.095], [10.062, 3.544, 12.297], [10.19, 7.06, 15.504], [8.162, 2.631, 16.008], [1.296, 8.104, 15.934]]}, "run_times": ["melt and quench of 2 cells with the learned potential PET-MAD, 64 runs (162 atoms): 2,296 to 6,358 s each on 4 vCPUs (AMD EPYC, Intel Xeon).", "r²SCAN relaxation, 126 runs (162 atoms): 115 to 1,462 s each on 16 vCPUs (AMD EPYC, Intel Xeon).", "HSE06 single point, 4 runs (162 atoms): 617 to 666 s each on 16 vCPUs (AMD EPYC)."]}